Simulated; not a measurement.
{"material": "Al0.67Sc0.33N with Ga on 8.33% of the cation sites, stress-free", "wanted": "its permittivity, stiffness and piezoelectric constants", "series": ["Wurtzites with 4 Ga on cation sites, in a cell of 48 formula units, stress-free: the host changes", "Al0.67Sc0.33N with 4 X on cation sites, in a cell of 48 formula units, stress-free: the element X changes", "Al0.67Sc0.33N with n Ga on cation sites, in a cell of 48 formula units, stress-free: the number n changes"], "method": "Plane-wave PAW DFT in our DFT code, at 0 K, in a neutral periodic cell of 48 formula units, Al28Sc16Ga4N48, with a smooth cutoff centred at 570 eV (510 in HSE06). Structures were searched with the learned potential PET-MAD, and relaxed on the forces of r²SCAN+rVV10. The cations are in one fixed quasi-random arrangement. The cell's a and c are relaxed, and it keeps its hexagonal shape. Values in r²SCAN, PBEsol, LDA and HSE06 are each relaxed again in that functional, on its own lattice. Gaps are between the last filled and the first empty level on four k-points that include Γ, after a search for lower electronic states. Optical permittivities and Born charges are by perturbation theory, on k-points that our DFT code refines. The ions' harmonic response, the stiffness and the Berry phases are by finite differences on the k-point (¼, ¼, ¼), and in HSE06 on those four points.", "definitions": "Permittivities are relative and at fixed strain, stiffnesses are at fixed field, and piezoelectric constants are the proper ones. All are those of one domain, with no part from moving walls, hopping defects or a change of phase. Axis 3 is c, from a cation to the anion that it bonds along c, and the tensors are averaged about it. d33f = e33/C33 and e31f = e31 − e33·C13/C33 are a clamped film's, kt² = e33²/(e33² + ε₀·ε33·C33), and the sound speed is the longitudinal one at open circuit. The effective polar frequency is that at which one vibration with all the Born charges' strength would give the ions' part of the permittivity. The shifts are means along axis 3, for a field or a strain along it, and linearity is tested only there. Coordinations are Hoppe's effective ones.", "known_errors": ["Mean errors of r²SCAN+rVV10 against measurements at room temperature, with marks that were set beforehand: undoped wurtzites' stiffness, 5% on 15 values (mark 10%); undoped wurtzites' piezoelectric constants, 17% on 6 values (mark 20%); undoped wurtzites' static permittivity, 8% on 5 values (mark 15%); AlScN's stiffness, 5% on 14 values (mark 10%) and 8% on 6 changes with doping (mark 50%); AlScN's piezoelectric constants e, 10% on 11 values (mark 20%) and 22% on 2 changes with doping (mark 50%); AlScN's piezoelectric constants d, 13% on 7 values (mark 30%); d33 in wurtzite alloys other than AlScN, 57% on 4 values (mark 30%), which misses; their gain in d33, 37% on 6 changes with doping (mark 50%); AlN alloys' coupling, 36% on 7 values (mark 30%) and 65% on 2 changes with doping (mark 50%), which misses; AlN alloys' sound speed, 6% on 5 values (mark 7%) and 20% on 3 changes with doping (mark 50%); AlN alloys' static permittivity, 19% on 8 values (mark 20%); wurtzites' optical permittivity, 12% on 11 values (mark 10%) and 37% on 5 changes with doping (mark 50%), which misses.", "For AlN and its alloys alone, the sizes were off by these amounts: static permittivity −35 to +15% (9 values); constants e −13 to +24% (14 values); constants d −22 to +28% (9 values); coupling −4 to +94% (7 values); stiffness −16 to +14% (19 values); optical permittivity −6 to −3% (3 values).", "Most alloys' measured values are films' or resonators', and laboratories differ by up to about half, so that error may not all be the method's. Strained films, GaN's piezoelectric constants and hosts other than AlN, GaN and ZnO weren't checked against measurements.", "Against denser k-meshes, in three alloys, the semilocal permittivities, stiffnesses and e33 moved by 0.2% at most, and the shears' e by under 2%.", "In 8 polar cells VASP, along our DFT code's patterns of shifts, differed on average by 12.6% in the ions' part of ε33, 1.2% in e33 and 0.3% in C33.", "In 12 nitride alloys, the standard deviation between two or three quasi-random arrangements was 0 to 8% in e33, 1 to 12% in d33f and 0 to 5% in ε33."], "phases": {"wurtzite": {"static_permittivity_33": {"r²SCAN+rVV10": 13.07, "r²SCAN": 13.04, "PBEsol": 14.0, "LDA": 13.84, "HSE06": 12.86}, "static_permittivity_11": {"r²SCAN+rVV10": 9.58, "r²SCAN": 9.62, "PBEsol": 10.15, "LDA": 9.95, "HSE06": 9.37}, "optical_permittivity_33": {"r²SCAN+rVV10": 5.3, "r²SCAN": 5.28, "PBEsol": 5.81, "LDA": 5.75, "HSE06": 5.03}, "optical_permittivity_11": {"r²SCAN+rVV10": 5.06, "r²SCAN": 5.04, "PBEsol": 5.5, "LDA": 5.45, "HSE06": 4.81}, "e33_C_per_m2": {"r²SCAN+rVV10": 2.46, "r²SCAN": 2.35, "PBEsol": 2.58, "LDA": 2.76, "HSE06": 2.44}, "e31_C_per_m2": {"r²SCAN+rVV10": -0.73, "r²SCAN": -0.7, "PBEsol": -0.75, "LDA": -0.8, "HSE06": -0.71}, "e15_C_per_m2": {"r²SCAN+rVV10": -0.25, "r²SCAN": -0.24, "PBEsol": -0.26, "LDA": -0.27, "HSE06": -0.24}, "d33_pm_per_V": {"r²SCAN+rVV10": 21.4, "r²SCAN": 19.5, "PBEsol": 27.0, "LDA": 30.0, "HSE06": 21.1}, "d31_pm_per_V": {"r²SCAN+rVV10": -7.8, "r²SCAN": -7.1, "PBEsol": -9.7, "LDA": -10.7, "HSE06": -7.6}, "d15_pm_per_V": {"r²SCAN+rVV10": -2.5, "r²SCAN": -2.4, "PBEsol": -2.7, "LDA": -2.7, "HSE06": -2.4}, "d33f_pm_per_V": {"r²SCAN+rVV10": 11.63, "r²SCAN": 10.91, "PBEsol": 13.62, "LDA": 14.38, "HSE06": 11.57}, "e31f_C_per_m2": {"r²SCAN+rVV10": -2.28, "r²SCAN": -2.11, "PBEsol": -2.53, "LDA": -2.81, "HSE06": -2.25}, "thickness_coupling_kt2_percent": {"r²SCAN+rVV10": 19.8, "r²SCAN": 18.1, "PBEsol": 22.1, "LDA": 24.4, "HSE06": 19.9}, "C33_GPa": {"r²SCAN+rVV10": 211, "r²SCAN": 215, "PBEsol": 190, "LDA": 192, "HSE06": 211}, "C11_GPa": {"r²SCAN+rVV10": 309, "r²SCAN": 308, "PBEsol": 293, "LDA": 307, "HSE06": 312}, "C12_GPa": {"r²SCAN+rVV10": 151, "r²SCAN": 147, "PBEsol": 148, "LDA": 159, "HSE06": 149}, "C13_GPa": {"r²SCAN+rVV10": 133, "r²SCAN": 130, "PBEsol": 131, "LDA": 140, "HSE06": 132}, "C44_GPa": {"r²SCAN+rVV10": 99, "r²SCAN": 99, "PBEsol": 93, "LDA": 98, "HSE06": 101}, "sound_speed_along_c_km_per_s": {"r²SCAN+rVV10": 8.53, "r²SCAN": 8.54, "PBEsol": 8.2, "LDA": 8.27, "HSE06": 8.54}, "gap_eV": {"r²SCAN+rVV10": 3.71, "r²SCAN": 3.76, "PBEsol": 3.23, "LDA": 3.17, "HSE06": 4.61}, "lattice_constants_A": {"r²SCAN+rVV10": [3.266, 5.021], "r²SCAN": [3.268, 5.039], "PBEsol": [3.271, 5.007], "LDA": [3.248, 4.951], "HSE06": [3.267, 5.024]}, "what_explains_them_in_r²SCAN+rVV10": {"c_over_a": 1.537, "mean_u": 0.3938, "least_and_most_buckling_of_a_column_A": [0.35, 0.63], "volume_per_cation_site_A3": 23.19, "density_g_per_cm3": 3.619, "by_element": {"Al": {"coordination": 4.0, "bond_A": 1.907, "bader_charge_e": 2.49, "born_charge_11_33_e": [2.64, 2.76], "shift_against_N_pm_per_MV_per_cm": 0.26, "shift_against_N_pm_per_percent_of_strain": 1.02}, "Sc": {"coordination": 4.0, "bond_A": 2.074, "bader_charge_e": 1.88, "born_charge_11_33_e": [3.0, 3.25], "shift_against_N_pm_per_MV_per_cm": 0.45, "shift_against_N_pm_per_percent_of_strain": 2.36}, "Ga": {"coordination": 4.0, "bond_A": 1.959, "bader_charge_e": 1.63, "born_charge_11_33_e": [2.65, 2.85], "shift_against_N_pm_per_MV_per_cm": 0.33, "shift_against_N_pm_per_percent_of_strain": 0.91}, "N": {"coordination": 3.8, "bond_A": 1.951, "bader_charge_e": -2.22, "born_charge_11_33_e": [-2.76, -2.93]}}, "largest_shear_stress_that_the_held_shape_leaves_GPa": 0.5, "effective_polar_frequency_11_33_per_cm": [604, 487], "ions'_part_of_the_permittivity_33": {"linear": 7.77, "between fields of ±1 MV/cm": 7.76}, "with_the_ions_clamped": {"e33_C_per_m2": -0.55, "C33_GPa": 363}, "ions'_part_of_e33_C_per_m2": {"linear": 3.01, "between strains of ±0.5%": 3.01}}}}, "changes": {"from": "AlN with Sc on 33.3% of the cation sites, stress-free", "the wurtzite phase's static permittivity along c": {"r²SCAN+rVV10": 0.14, "r²SCAN": 0.15, "PBEsol": 0.09, "LDA": 0.08, "HSE06": 0.08, "methods_agree_on_the_sign": "yes"}, "the wurtzite phase's e33, in C/m²": {"r²SCAN+rVV10": -0.06, "r²SCAN": -0.06, "PBEsol": -0.11, "LDA": -0.09, "HSE06": -0.09, "methods_agree_on_the_sign": "yes"}, "the wurtzite phase's d33 with its plane clamped, in pm/V": {"r²SCAN+rVV10": -0.43, "r²SCAN": -0.41, "PBEsol": -0.9, "LDA": -0.91, "HSE06": -0.6, "methods_agree_on_the_sign": "yes"}, "the wurtzite phase's thickness coupling kt², in %": {"r²SCAN+rVV10": -1.2, "r²SCAN": -1.2, "PBEsol": -1.9, "LDA": -2.0, "HSE06": -1.5, "methods_agree_on_the_sign": "yes"}, "the wurtzite phase's C33, in GPa": {"r²SCAN+rVV10": 2, "r²SCAN": 2, "PBEsol": 5, "LDA": 5, "HSE06": 3, "methods_agree_on_the_sign": "yes"}}, "r²SCAN+rVV10_structure_of_the_wurtzite_phase": {"cell_A": [[9.798, 0.0, 0.0], [0.0, 11.314, 0.0], [0.0, 0.0, 10.042]], "fractional_positions": {"Al": "0.9989 0.0095 0.0011; 0.1659 0.2428 0.0027; 0.9974 0.1599 0.2521; 0.9934 0.0068 0.5040; 0.1534 0.2528 0.5008; 0.9946 0.1679 0.7526; 0.1577 0.9258 0.2565; 0.9910 0.4951 0.5092; 0.9950 0.6705 0.7449; 0.1596 0.9212 0.7503; 0.3328 0.1682 0.2618; 0.5058 0.4074 0.2609; 0.5103 0.2478 0.4999; 0.3392 0.4959 0.0099; 0.5018 0.7481 0.9986; 0.5097 0.9199 0.2586; 0.5129 0.7511 0.5055; 0.5051 0.9126 0.7459; 0.8331 0.2438 0.0011; 0.6696 0.1609 0.2584; 0.6738 0.9983 0.5043; 0.8326 0.2479 0.5034; 0.6736 0.1630 0.7474; 0.8365 0.9223 0.2581; 0.6762 0.5016 0.5042; 0.8293 0.7520 0.5075; 0.6724 0.6696 0.7504; 0.8386 0.9220 0.7468", "Sc": "0.1604 0.4103 0.2387; 0.9974 0.4972 0.9826; 0.1602 0.7555 0.9997; 0.1589 0.7543 0.4926; 0.3334 0.9982 0.0041; 0.5016 0.2521 0.0015; 0.3364 0.9986 0.4852; 0.3298 0.1642 0.7353; 0.5060 0.4170 0.7395; 0.3391 0.6723 0.2412; 0.3315 0.4950 0.4866; 0.3342 0.6692 0.7484; 0.6696 0.9993 0.9950; 0.8311 0.4110 0.2468; 0.8331 0.7567 0.9913; 0.6693 0.6693 0.2481", "Ga": "0.1637 0.4124 0.7553; 0.9932 0.6721 0.2589; 0.8304 0.4117 0.7514; 0.6605 0.4988 0.0008", "N": "0.9971 0.0018 0.1926; 0.1649 0.2297 0.1928; 0.9938 0.1671 0.4422; 0.1446 0.4122 0.4449; 0.9993 0.0066 0.6924; 0.1469 0.2521 0.6892; 0.9994 0.1717 0.9432; 0.1817 0.4066 0.9584; 0.9945 0.5135 0.1873; 0.1575 0.7630 0.2125; 0.9814 0.6573 0.4553; 0.1479 0.9297 0.4420; 0.9978 0.5025 0.7036; 0.1534 0.7585 0.7032; 0.9979 0.6680 0.9297; 0.1540 0.9294 0.9397; 0.3366 0.0009 0.2238; 0.5023 0.2433 0.2127; 0.3307 0.1848 0.4547; 0.5200 0.4105 0.4523; 0.3336 0.9832 0.6959; 0.5158 0.2402 0.6887; 0.3255 0.1690 0.9424; 0.4949 0.4244 0.9444; 0.3469 0.4886 0.2058; 0.5060 0.7684 0.1852; 0.3481 0.6765 0.4521; 0.5214 0.9101 0.4460; 0.3222 0.4952 0.6913; 0.5165 0.7527 0.6927; 0.3396 0.6595 0.9658; 0.5000 0.9033 0.9334; 0.6701 0.0009 0.2051; 0.8330 0.2329 0.1907; 0.6715 0.1619 0.4479; 0.8323 0.4119 0.4558; 0.6704 0.9989 0.6964; 0.8335 0.2449 0.6922; 0.6763 0.1706 0.9347; 0.8191 0.4042 0.9486; 0.6538 0.4925 0.1951; 0.8403 0.7652 0.1983; 0.6712 0.6657 0.4544; 0.8362 0.9173 0.4502; 0.6809 0.5113 0.6915; 0.8333 0.7562 0.6995; 0.6573 0.6631 0.9415; 0.8482 0.9293 0.9332"}}, "run_times": ["one phase's search with PET-MAD, and its r²SCAN+rVV10 relaxations in our DFT code, 2 runs (96 atoms): 180 to 212 s each on 8 vCPUs (AMD EPYC).", "r²SCAN+rVV10 relaxations and responses to fields and strains, for 1 phase, in our DFT code (96 atoms): 991 s on 16 vCPUs (Intel Xeon).", "the phases relaxed again in r²SCAN, in our DFT code, with steps from PET-MAD (96 atoms): 50 s on 8 vCPUs (AMD EPYC).", "r²SCAN relaxations and responses to fields and strains, for 1 phase, in our DFT code (96 atoms): 381 s on 16 vCPUs (AMD EPYC).", "the phases relaxed again in PBEsol, in our DFT code, with steps from PET-MAD (96 atoms): 47 s on 8 vCPUs (AMD EPYC).", "PBEsol relaxations and responses to fields and strains, for 1 phase, in our DFT code (96 atoms): 370 s on 16 vCPUs (AMD EPYC).", "the phases relaxed again in LDA, in our DFT code, with steps from PET-MAD (96 atoms): 45 s on 8 vCPUs (AMD EPYC).", "LDA relaxations and responses to fields and strains, for 1 phase, in our DFT code (96 atoms): 370 s on 16 vCPUs (Intel Xeon).", "HSE06 relaxations and responses to fields and strains, for 1 phase, in our DFT code (96 atoms): 141 s on one H200."]}